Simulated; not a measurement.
{"series": "infrared bands: on α-cristobalite SiO₂(101) with 4.9 single silanols per nm²: first SiMe₃(NMe₂) binds at O–H and loses NMe₂ as HNMe₂; and in this step MMe₃ displaces the grafted silyl group, which leaves with Me", "what_changes": "the central atom M", "about": "These values are gathered from the members' own records, and the series may have further members that aren't given here. A pair of members is compared in the methods that have both. The methods disagree on it if two put it in opposite orders, each by more than any stated margin, and it's otherwise too close to tell if one is within that margin. Signs are counted likewise. A percentage is null where the mean size is within the margin. Agreement between methods doesn't show that they're right.", "quantities": [{"quantity": "the harmonic wavenumber of the mean C–H stretch of CH₃ on M, after the step, in cm⁻¹", "methods_and_checks": ["Plane-wave PAW DFT on slabs in VASP 6.6.1, with each method's force constants at its own minimum, for the atoms around the named group alone. In the quantity's name, M stands for an added group's central atom, A for one of the face's own atoms other than C, N, O or a chalcogen, and Hal for a halogen. A mean is over r²SCAN+rVV10's modes of that motion, by our code's assignment, whatever their phase or intensity, so neither it nor a highest mode need be where a member's band peaks. The other methods' modes are matched to those. Anharmonicity, which these values lack, lowers a stretch of H by about 4%, or more if it's hydrogen-bonded. Against 27 measured bands of groups on oxides and nitrides, mostly as powders or films, r²SCAN+rVV10's wavenumbers (with anharmonicity for stretches of H, and otherwise harmonic) are a median 1.5% off, or 27 cm⁻¹, with 11 too high. 25 are within 6%, and the worst is 9% off. Of 24 differences of 20 cm⁻¹ or more between like bands, 19 have the right sign, and their median error is 60%. 2 more measured bands couldn't be matched with a calculated one. 1 hadn't finished, and couldn't turn the verdict. That missed our marks, which were a median of 2.5%, nine in ten within 6%, four signs in five, and differences to 50%."], "members": [{"member": "Al (monomer)", "note": "Here it's the mean C–H stretch of CH₃ on Al.", "r²SCAN+rVV10": 3033.0, "rev-vdW-DF2": 2954.0, "PBEsol": 2977.0}, {"member": "Ga", "note": "Here it's the mean C–H stretch of CH₃ on Ga.", "r²SCAN+rVV10": 3084.0, "rev-vdW-DF2": 3008.0, "PBEsol": 3024.0}, {"member": "In", "note": "Here it's the mean C–H stretch of CH₃ on In.", "r²SCAN+rVV10": 3098.0, "rev-vdW-DF2": 3023.0, "PBEsol": 3035.0}], "agreement": {"margin": 10.0, "all methods": {"on_each_member's_sign": {"agree": 3, "disagree": 0}, "on_each_pair's_order": {"agree": 3, "disagree": 0}}, "rev-vdW-DF2 against r²SCAN+rVV10": {"on_each_member's_sign": {"agree": 3, "disagree": 0}, "on_each_pair's_order": {"agree": 3, "disagree": 0}, "mean_difference": -76.7, "mean_absolute_difference_as_percent_of_the_mean_size": 2.5, "mean_absolute_difference_in_changes_between_members_as_percent_of_their_mean_size": 6.2}, "PBEsol against r²SCAN+rVV10": {"on_each_member's_sign": {"agree": 3, "disagree": 0}, "on_each_pair's_order": {"agree": 3, "disagree": 0}, "mean_difference": -59.7, "mean_absolute_difference_as_percent_of_the_mean_size": 1.9, "mean_absolute_difference_in_changes_between_members_as_percent_of_their_mean_size": 10.8}}}, {"quantity": "the harmonic wavenumber of the mean umbrella of CH₃ on M, after the step, in cm⁻¹", "methods_and_checks": ["Plane-wave PAW DFT on slabs in VASP 6.6.1, with each method's force constants at its own minimum, for the atoms around the named group alone. In the quantity's name, M stands for an added group's central atom, A for one of the face's own atoms other than C, N, O or a chalcogen, and Hal for a halogen. A mean is over r²SCAN+rVV10's modes of that motion, by our code's assignment, whatever their phase or intensity, so neither it nor a highest mode need be where a member's band peaks. The other methods' modes are matched to those. Anharmonicity, which these values lack, lowers a stretch of H by about 4%, or more if it's hydrogen-bonded. Against 27 measured bands of groups on oxides and nitrides, mostly as powders or films, r²SCAN+rVV10's wavenumbers (with anharmonicity for stretches of H, and otherwise harmonic) are a median 1.5% off, or 27 cm⁻¹, with 11 too high. 25 are within 6%, and the worst is 9% off. Of 24 differences of 20 cm⁻¹ or more between like bands, 19 have the right sign, and their median error is 60%. 2 more measured bands couldn't be matched with a calculated one. 1 hadn't finished, and couldn't turn the verdict. That missed our marks, which were a median of 2.5%, nine in ten within 6%, four signs in five, and differences to 50%."], "members": [{"member": "Al (monomer)", "note": "Here it's the mean umbrella of CH₃ on Al.", "r²SCAN+rVV10": 1210.0, "rev-vdW-DF2": 1184.0, "PBEsol": 1153.0}, {"member": "Ga", "note": "Here it's the mean umbrella of CH₃ on Ga.", "r²SCAN+rVV10": 1228.0, "rev-vdW-DF2": 1198.0, "PBEsol": 1177.0}, {"member": "In", "note": "Here it's the mean umbrella of CH₃ on In.", "r²SCAN+rVV10": 1190.0, "rev-vdW-DF2": 1161.0, "PBEsol": 1146.0}], "agreement": {"margin": 10.0, "all methods": {"on_each_member's_sign": {"agree": 3, "disagree": 0}, "on_each_pair's_order": {"agree": 2, "disagree": 0, "too_close_to_tell": 1}}, "rev-vdW-DF2 against r²SCAN+rVV10": {"on_each_member's_sign": {"agree": 3, "disagree": 0}, "on_each_pair's_order": {"agree": 3, "disagree": 0}, "mean_difference": -28.3, "mean_absolute_difference_as_percent_of_the_mean_size": 2.3, "mean_absolute_difference_in_changes_between_members_as_percent_of_their_mean_size": 10.5}, "PBEsol against r²SCAN+rVV10": {"on_each_member's_sign": {"agree": 3, "disagree": 0}, "on_each_pair's_order": {"agree": 2, "disagree": 0, "too_close_to_tell": 1}, "mean_difference": -50.7, "mean_absolute_difference_as_percent_of_the_mean_size": 4.2, "mean_absolute_difference_in_changes_between_members_as_percent_of_their_mean_size": 34.2}}}, {"quantity": "the harmonic wavenumber of the highest heavy-atom stretch of OH on A and M, after the step, in cm⁻¹", "methods_and_checks": ["Plane-wave PAW DFT on slabs in VASP 6.6.1, with each method's force constants at its own minimum, for the atoms around the named group alone. In the quantity's name, M stands for an added group's central atom, A for one of the face's own atoms other than C, N, O or a chalcogen, and Hal for a halogen. A mean is over r²SCAN+rVV10's modes of that motion, by our code's assignment, whatever their phase or intensity, so neither it nor a highest mode need be where a member's band peaks. The other methods' modes are matched to those. Anharmonicity, which these values lack, lowers a stretch of H by about 4%, or more if it's hydrogen-bonded. Against 27 measured bands of groups on oxides and nitrides, mostly as powders or films, r²SCAN+rVV10's wavenumbers (with anharmonicity for stretches of H, and otherwise harmonic) are a median 1.5% off, or 27 cm⁻¹, with 11 too high. 25 are within 6%, and the worst is 9% off. Of 24 differences of 20 cm⁻¹ or more between like bands, 19 have the right sign, and their median error is 60%. 2 more measured bands couldn't be matched with a calculated one. 1 hadn't finished, and couldn't turn the verdict. That missed our marks, which were a median of 2.5%, nine in ten within 6%, four signs in five, and differences to 50%."], "members": [{"member": "Al (monomer)", "note": "Here it's the highest heavy-atom stretch of OH on Al and Si.", "r²SCAN+rVV10": 829.0, "rev-vdW-DF2": 799.0, "PBEsol": 812.0}, {"member": "Ga", "note": "Here it's the highest heavy-atom stretch of OH on Ga and Si.", "r²SCAN+rVV10": 861.0, "rev-vdW-DF2": 833.0, "PBEsol": 844.0}, {"member": "In", "note": "Here it's the highest heavy-atom stretch of OH on In and Si.", "r²SCAN+rVV10": 859.0, "rev-vdW-DF2": 831.0, "PBEsol": 843.0}], "agreement": {"margin": 10.0, "all methods": {"on_each_member's_sign": {"agree": 3, "disagree": 0}, "on_each_pair's_order": {"agree": 2, "disagree": 0, "too_close_to_tell": 1}}, "rev-vdW-DF2 against r²SCAN+rVV10": {"on_each_member's_sign": {"agree": 3, "disagree": 0}, "on_each_pair's_order": {"agree": 2, "disagree": 0, "too_close_to_tell": 1}, "mean_difference": -28.7, "mean_absolute_difference_as_percent_of_the_mean_size": 3.4, "mean_absolute_difference_in_changes_between_members_as_percent_of_their_mean_size": 6.2}, "PBEsol against r²SCAN+rVV10": {"on_each_member's_sign": {"agree": 3, "disagree": 0}, "on_each_pair's_order": {"agree": 2, "disagree": 0, "too_close_to_tell": 1}, "mean_difference": -16.7, "mean_absolute_difference_as_percent_of_the_mean_size": 2.0, "mean_absolute_difference_in_changes_between_members_as_percent_of_their_mean_size": 3.1}}}, {"quantity": "the harmonic wavenumber of the mean O–H stretch of weakly hydrogen-bonded OH on A and M, after the step, in cm⁻¹", "methods_and_checks": ["Plane-wave PAW DFT on slabs in VASP 6.6.1, with each method's force constants at its own minimum, for the atoms around the named group alone. In the quantity's name, M stands for an added group's central atom, A for one of the face's own atoms other than C, N, O or a chalcogen, and Hal for a halogen. A mean is over r²SCAN+rVV10's modes of that motion, by our code's assignment, whatever their phase or intensity, so neither it nor a highest mode need be where a member's band peaks. The other methods' modes are matched to those. Anharmonicity, which these values lack, lowers a stretch of H by about 4%, or more if it's hydrogen-bonded. Against 27 measured bands of groups on oxides and nitrides, mostly as powders or films, r²SCAN+rVV10's wavenumbers (with anharmonicity for stretches of H, and otherwise harmonic) are a median 1.5% off, or 27 cm⁻¹, with 11 too high. 25 are within 6%, and the worst is 9% off. Of 24 differences of 20 cm⁻¹ or more between like bands, 19 have the right sign, and their median error is 60%. 2 more measured bands couldn't be matched with a calculated one. 1 hadn't finished, and couldn't turn the verdict. That missed our marks, which were a median of 2.5%, nine in ten within 6%, four signs in five, and differences to 50%."], "members": [{"member": "Ga", "note": "Here it's the mean O–H stretch of weakly hydrogen-bonded OH on Ga and Si.", "r²SCAN+rVV10": 3599.0, "rev-vdW-DF2": 3436.0, "PBEsol": 3380.0}, {"member": "In", "note": "Here it's the mean O–H stretch of weakly hydrogen-bonded OH on In and Si.", "r²SCAN+rVV10": 3606.0, "rev-vdW-DF2": 3440.0, "PBEsol": 3384.0}], "agreement": {"margin": 10.0, "all methods": {"on_each_member's_sign": {"agree": 2, "disagree": 0}, "on_each_pair's_order": {"agree": 0, "disagree": 0, "too_close_to_tell": 1}}, "rev-vdW-DF2 against r²SCAN+rVV10": {"on_each_member's_sign": {"agree": 2, "disagree": 0}, "on_each_pair's_order": {"agree": 0, "disagree": 0, "too_close_to_tell": 1}, "mean_difference": -164.0, "mean_absolute_difference_as_percent_of_the_mean_size": 4.6, "mean_absolute_difference_in_changes_between_members_as_percent_of_their_mean_size": null}, "PBEsol against r²SCAN+rVV10": {"on_each_member's_sign": {"agree": 2, "disagree": 0}, "on_each_pair's_order": {"agree": 0, "disagree": 0, "too_close_to_tell": 1}, "mean_difference": -220.0, "mean_absolute_difference_as_percent_of_the_mean_size": 6.1, "mean_absolute_difference_in_changes_between_members_as_percent_of_their_mean_size": null}}}, {"quantity": "the harmonic wavenumber of the highest heavy-atom stretch of CH₃ on M, after the step, in cm⁻¹", "methods_and_checks": ["Plane-wave PAW DFT on slabs in VASP 6.6.1, with each method's force constants at its own minimum, for the atoms around the named group alone. In the quantity's name, M stands for an added group's central atom, A for one of the face's own atoms other than C, N, O or a chalcogen, and Hal for a halogen. A mean is over r²SCAN+rVV10's modes of that motion, by our code's assignment, whatever their phase or intensity, so neither it nor a highest mode need be where a member's band peaks. The other methods' modes are matched to those. Anharmonicity, which these values lack, lowers a stretch of H by about 4%, or more if it's hydrogen-bonded. Against 27 measured bands of groups on oxides and nitrides, mostly as powders or films, r²SCAN+rVV10's wavenumbers (with anharmonicity for stretches of H, and otherwise harmonic) are a median 1.5% off, or 27 cm⁻¹, with 11 too high. 25 are within 6%, and the worst is 9% off. Of 24 differences of 20 cm⁻¹ or more between like bands, 19 have the right sign, and their median error is 60%. 2 more measured bands couldn't be matched with a calculated one. 1 hadn't finished, and couldn't turn the verdict. That missed our marks, which were a median of 2.5%, nine in ten within 6%, four signs in five, and differences to 50%."], "members": [{"member": "Ga", "note": "Here it's the highest heavy-atom stretch of CH₃ on Ga.", "r²SCAN+rVV10": 612.0, "rev-vdW-DF2": 599.0}, {"member": "In", "note": "Here it's the highest heavy-atom stretch of CH₃ on In.", "r²SCAN+rVV10": 542.0}]}]}